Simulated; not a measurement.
{"formula": "C20H32Cl9In3P4", "space_group": "P1", "property": "surface energy and band edges", "of": {"face": "(0 1 -1)", "terminations": ["H, with CH3 (out of C2H3) at 0.93 Å, 2 C (out of C3H2) at 1.36 Å, CH2 (out of C3H2) at 1.99 Å, C2H (out of C2H3) at 2.40 Å, H at 2.79 Å, C2PH2 at 3.08 Å and CH2 at 3.65 Å beneath it as cut", "H, with CH at 0.82 Å, 2 H (out of C2H3) at 1.00 Å, 2 C (out of C3H2) at 1.34 Å, CH2 (out of C3H2) at 1.97 Å, CH at 2.32 Å, C (out of C2H3) at 2.45 Å, H at 2.68 Å, CH at 2.94 Å, CPHCl at 3.11 Å and CH2 at 3.64 Å beneath it as cut"]}, "method": {"name": "r²SCAN+rVV10 on a slab", "program": "dft"}, "notes": ["The cut isn't flat, but goes round some atoms.", "The cut breaks no bond between nearest neighbours.", "The slab's two sides differ, so its energy and stress are their means, and any pair of numbers is in the order of the terminations.", "The slab is bare and stoichiometric. A learned potential (PET-OMat) chose its cut.", "The remaining notes are on the crystal's structure and ground state.", "The gap in r²SCAN+rVV10 is typically 20 to 30% too narrow, by our tests."], "caution": "Some of these results are doubtful; see the notes after them.", "structure": {"cell": {"a": 8.029, "b": 9.342, "c": 12.77, "alpha": 102.39, "beta": 93.37, "gamma": 93.09}, "sites": [["In", "1a", 0.0053, 0.0007, 0.003], ["In", "1a", 0.0903, 0.482, 0.5936], ["In", "1a", 0.6742, 0.3988, 0.4385], ["C", "1a", 0.1429, 0.5563, 0.8944], ["C", "1a", 0.1432, 0.0798, 0.4893], ["C", "1a", 0.1827, 0.6696, 0.1954], ["C", "1a", 0.2445, 0.7975, 0.2673], ["C", "1a", 0.2607, 0.54, 0.1924], ["C", "1a", 0.2935, 0.2166, 0.7036], ["C", "1a", 0.3234, 0.2236, 0.2418], ["C", "1a", 0.3582, 0.3481, 0.7741], ["C", "1a", 0.3729, 0.0871, 0.7035], ["C", "1a", 0.3844, 0.7954, 0.3358], ["C", "1a", 0.402, 0.536, 0.2608], ["C", "1a", 0.4318, 0.6636, 0.8003], ["C", "1a", 0.4649, 0.666, 0.3338], ["C", "1a", 0.5014, 0.3457, 0.8412], ["C", "1a", 0.5141, 0.0865, 0.7714], ["C", "1a", 0.5788, 0.2161, 0.8402], ["C", "1a", 0.5947, 0.3173, 0.1298], ["C", "1a", 0.6185, 0.8005, 0.5481], ["C", "1a", 0.8159, 0.7528, 0.3605], ["C", "1a", 0.9419, 0.1298, 0.6755], ["P", "1a", 0.1091, 0.2093, 0.6122], ["P", "1a", 0.2638, 0.5213, 0.7776], ["P", "1a", 0.4947, 0.3613, 0.2554], ["P", "1a", 0.6502, 0.6721, 0.4242], ["H", "1a", 0.0389, 0.0825, 0.4309], ["H", "1a", 0.0445, 0.469, 0.8867], ["H", "1a", 0.0734, 0.6713, 0.1416], ["H", "1a", 0.0864, 0.6606, 0.8977], ["H", "1a", 0.1497, 0.9685, 0.5022], ["H", "1a", 0.1829, 0.8984, 0.2692], ["H", "1a", 0.2226, 0.562, 0.9676], ["H", "1a", 0.2596, 0.1151, 0.4593], ["H", "1a", 0.2095, 0.4407, 0.1366], ["H", "1a", 0.2416, 0.2226, 0.1704], ["H", "1a", 0.2522, 0.2469, 0.3128], ["H", "1a", 0.3231, -0.0148, 0.6505], ["H", "1a", 0.3757, 0.1167, 0.2338], ["H", "1a", 0.3774, 0.766, 0.7935], ["H", "1a", 0.4326, 0.8963, 0.3908], ["H", "1a", 0.495, 0.6795, 0.8803], ["H", "1a", 0.5215, 0.635, 0.7396], ["H", "1a", 0.504, 0.7643, 0.5796], ["H", "1a", 0.5025, 0.3104, 0.0622], ["H", "1a", 0.5542, 0.4465, 0.8944], ["H", "1a", 0.5747, -0.0145, 0.7711], ["H", "1a", 0.6099, 0.9119, 0.5355], ["H", "1a", 0.6484, 0.2111, 0.1238], ["H", "1a", 0.6899, 0.2164, 0.8927], ["H", "1a", 0.6951, 0.3997, 0.1277], ["H", "1a", 0.725, 0.7985, 0.605], ["H", "1a", 0.7849, 0.8618, 0.3506], ["H", "1a", 0.8298, 0.6831, 0.2817], ["H", "1a", 0.8253, 0.1243, 0.6261], ["H", "1a", 0.929, 0.1993, 0.7545], ["H", "1a", 0.9328, 0.7593, 0.4098], ["H", "1a", 0.9715, 0.0202, 0.685], ["Cl", "1a", 0.0032, 0.2528, 0.992], ["Cl", "1a", 0.1088, 0.741, 0.5871], ["Cl", "1a", 0.2877, 0.9392, 0.0036], ["Cl", "1a", 0.3828, 0.4389, 0.5174], ["Cl", "1a", 0.6562, 0.1392, 0.4429], ["Cl", "1a", 0.7865, 0.4786, 0.642], ["Cl", "1a", 0.8468, 0.8507, 0.8531], ["Cl", "1a", 0.8867, 0.9811, 0.1656], ["Cl", "1a", 0.9774, 0.4028, 0.3901]], "relaxed_in": "r²SCAN+rVV10", "starting_structure": "a measured one from the Crystallography Open Database", "slab": {"atoms": 204, "thickness_A": 24.8, "surface_cell": {"a": 8.03, "b": 14.11, "gamma": 84.9}}}, "values": {"mean_surface_energy_J_per_m2": null, "ionisation_energy_eV": null, "electron_affinity_eV": null}, "ground_state": {"method": "r²SCAN+rVV10", "program": "dft", "energy_above_hull_meV_per_atom": 64, "magnetic_order": "none"}, "notes_on_the_results": {"notes": ["As cut, the slab has an electric field inside, from a polar cut or from charge that passes between its sides, and it wasn't relaxed. Another termination of this face needn't have one. Such a field tilts a slab's levels, and makes its energy depend on its thickness. So its figures are unreliable, and none is given as a value."], "on_the_method": {"known_error": "None applies, since it gives no value."}}, "run_times": {"this_property": ["The learned potential PET-OMat, first guess at the structure, which DFT may not use (68 atoms): 74 s on 4 vCPUs (AMD EPYC).", "The learned potential PET-OMat, screening and relaxations of candidate slabs, 11 runs: from 8 s (at most 128 atoms) to 19 min (at most 200 atoms, 11 faces) on 16 vCPUs, summing to 50 min.", "r²SCAN+rVV10 single point, 23 runs: from 30 s (68 atoms, 24 k-points) to 16 min (204 atoms, 30 k-points, cell with vacuum) on 16 vCPUs, summing to 89 min.", "r²SCAN+rVV10 single point with band energies, 2 runs (68 atoms, bands at 1 k-point): 18 s (8 k-points) and 29 s (12 k-points) on 16 vCPUs (Intel Xeon).", "HSE06 single point with band energies (68 atoms, 6 k-points, bands at 4 k-points): 1.7 min on 32 vCPUs (Intel Xeon).", "Together these used 38 vCPU-hours.", "These runs were for 8 cuts of its faces together."]}}